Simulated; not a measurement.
{"material": "HfSn2", "space_group": "P6_222 (180)", "method": "Plane-wave PAW DFT in our DFT code, on a perfect, fully ordered crystal, which may really be disordered, or stable only at another pressure or temperature. The main method, r²SCAN, relaxed it at 0 K within its space group, and searched its primitive cell for a lower electronic or magnetic state. Its Fermi surface is in r²SCAN, PBEsol, LAK (the meta-GGA of Lebeda, Aschebrock and Kümmel), HSE06 and r²SCAN with spin–orbit coupling, all from that structure and any moments, with no further search. Spin–orbit coupling is left out unless it's named. The interpolated bands were cut into sheets at a row of energies, for a thermal mean at 295 K, and Chambers's formula was summed over the electrons' semiclassical orbits on them, without magnetic breakdown. Except in any section on phonons, the scattering isn't calculated. Every state is assumed to have either the same mean free path λ or the same relaxation time, whose size then cancels from the weak-field Hall coefficient.", "definitions": "The Hall tensor R is that of E = (R B) × J, and is negative for electrons. Its mean is a third of its trace. The Hall density is 1/|eR|, from that mean, and counts the carriers only for a single round pocket. ρλ is the resistivity times an equal path, and its mean is that of the mean conductivity. The Hall mobility is the size of the mean R over the mean resistivity, so in an anisotropic metal it mixes directions. It's left out where the anisotropy is extreme, or puts it above the mobility for every choice of axes. The ballistic conductance is per area of the named plane. x lies along a, y in the plane of a and b, and z at right angles to both.", "tests": "Our tests, as shares of a Hall tensor's largest component (or of 0.5e-10 m³/C, if that is more), for assumed scattering: in the main method, finer meshes and sheets moved about 4,000 metals' tensors at 0 K by a median 0.3%, about one in 100 by over 10%, and the worst by 56%. Our own sum over the triangles stands in for the orbits where the usual sheets failed, where ρλ differs over tenfold between directions, or where the tensors at 0 and 295 K lie very far apart. In PBEsol, VASP with BoltzTraP2 repeated 131 cells of up to 8 atoms within a median 2.5% for equal paths and 5% for equal times, though a tenth were over about 20% off, and the worst 73%. The finer settings moved the mean transverse magnetoresistance at 100 T nm by a median 0.3% of itself and up to 20%, where it's over 0.001%. HSE06's k-mesh is twice as coarse as the others', and neither it nor the phonons' meshes were tested.", "lab_check": "Our Hall coefficients missed their lab check, which was fixed beforehand for equal paths. In 15 nonmagnetic compounds at room temperature, two of them silicides and none an aluminide, the main method's differed from the measured ones by a median 59%, with one sign wrong, and 5 of 14 elements' signs were wrong too. For equal times the compounds' differed by 57%, with no sign wrong. With the phonons' own scattering they differed by 39%, with no sign wrong, in the 14 that gave a value. Most of the measurements are of films or were read off figures, and three doubtful ones were left out. Other studies of three of our worst misses, which we looked for only afterwards, differ from those used by up to tenfold and lie nearer to ours, so these figures may overstate our errors up to twofold.", "series": ["The Hf–Sn system: Hall coefficients"], "doubts": ["Some of these results are doubtful; see the notes after them."], "with_the_phonons'_scattering": "Its phonons weren't calculated, so its stability is unchecked too.", "Hall_coefficient_at_295_K_for_assumed_scattering_1e-10_m3_C": {"r²SCAN": {"equal_mean_free_paths": {"field along a": 0.992, "field along c": 0.982, "mean": 0.989}, "equal_relaxation_times": {"field along a": -1.74, "field along c": -0.769, "mean": -1.41}}, "PBEsol": {"equal_mean_free_paths": {"field along a": 1.06, "field along c": 0.896, "mean": 1.0}, "equal_relaxation_times": {"field along a": -1.74, "field along c": -0.91, "mean": -1.46}}, "LAK": {"equal_mean_free_paths": {"field along a": 1.05, "field along c": 1.08, "mean": 1.06}, "equal_relaxation_times": {"field along a": -1.62, "field along c": -0.674, "mean": -1.31}}, "HSE06": {"equal_mean_free_paths": {"field along a": 0.981, "field along c": 0.992, "mean": 0.985}, "equal_relaxation_times": {"field along a": -1.66, "field along c": -0.791, "mean": -1.37}}, "r²SCAN with spin–orbit coupling": {"equal_mean_free_paths": {"field along a": 1.0, "field along c": 0.967, "mean": 0.991}, "equal_relaxation_times": {"field along a": -1.77, "field along c": -1.04, "mean": -1.53}}}, "its_mean_for_equal_paths": {"sign": "All 5 methods with a value have it positive, though they share that assumption.", "range_across_methods_1e-10_m3_C": 0.075, "as_percent_of_their_mean_size": 7.5, "equal_times_give_the_opposite_sign_in": ["r²SCAN", "PBEsol", "LAK", "HSE06", "r²SCAN with spin–orbit coupling"]}, "by_band_in_r²SCAN_for_equal_paths": {"about": "The bands near the Fermi level, upwards in energy, but for those with next to no part. Two that a screw axis sticks together on a face of the zone count as one.", "bands": [{"percent_of_the_conductivity": 17.6, "part_of_the_mean_Hall_coefficient_1e-10_m3_C": 2.8}, {"percent_of_the_conductivity": 46.3, "part_of_the_mean_Hall_coefficient_1e-10_m3_C": -0.076}, {"percent_of_the_conductivity": 25.1, "part_of_the_mean_Hall_coefficient_1e-10_m3_C": -0.701}, {"percent_of_the_conductivity": 11.1, "part_of_the_mean_Hall_coefficient_1e-10_m3_C": -1.03}]}, "magnetoresistance": {"about": "The rise of the resistivity in a field, in % and to no finer than 0.001, for equal paths. It depends only on the field times the path. A mean is over fields and currents along x, y and z. These values have no lab check.", "transverse_mean": {"r²SCAN": {"100 T nm": 1.1, "1000 T nm": 43.0}, "PBEsol": {"100 T nm": 1.1, "1000 T nm": 43.0}, "LAK": {"100 T nm": 1.1, "1000 T nm": 43.0}, "HSE06": {"100 T nm": 1.1, "1000 T nm": 43.0}, "r²SCAN with spin–orbit coupling": {"100 T nm": 1.1, "1000 T nm": 43.0}}, "longitudinal_mean": {"r²SCAN": {"100 T nm": 0.73, "1000 T nm": 20.0}, "PBEsol": {"100 T nm": 0.74, "1000 T nm": 20.0}, "LAK": {"100 T nm": 0.73, "1000 T nm": 20.0}, "HSE06": {"100 T nm": 0.72, "1000 T nm": 20.0}, "r²SCAN with spin–orbit coupling": {"100 T nm": 0.74, "1000 T nm": 20.0}}, "in_r²SCAN_at_100_T_nm": {"field along x": {"current along x": 0.6, "current along y": 0.84, "current along z": 1.9}, "field along y": {"current along x": 0.84, "current along y": 0.6, "current along z": 1.9}, "field along z": {"current along x": 0.66, "current along y": 0.66, "current along z": 0.99}}}, "Fermi_surface": {"r²SCAN": {"rho_lambda_1e-16_ohm_m2": {"along a": 15.1, "along c": 19.1, "mean": 16.2}, "mean_speed_1e5_m_s": 7.3, "ballistic_conductance_1e15_S_m2": {"(0001)": 0.41, "(10-10)": 0.482, "(11-20)": 0.484, "(10-11)": 0.464}}, "PBEsol": {"rho_lambda_1e-16_ohm_m2": {"along a": 15.1, "along c": 18.7, "mean": 16.1}, "mean_speed_1e5_m_s": 6.77, "ballistic_conductance_1e15_S_m2": {"(0001)": 0.416, "(10-10)": 0.483, "(11-20)": 0.486, "(10-11)": 0.466}}, "LAK": {"rho_lambda_1e-16_ohm_m2": {"along a": 15.0, "along c": 19.3, "mean": 16.2}, "mean_speed_1e5_m_s": 7.61, "ballistic_conductance_1e15_S_m2": {"(0001)": 0.405, "(10-10)": 0.483, "(11-20)": 0.485, "(10-11)": 0.464}}, "HSE06": {"rho_lambda_1e-16_ohm_m2": {"along a": 15.1, "along c": 19.1, "mean": 16.3}, "mean_speed_1e5_m_s": 8.18, "ballistic_conductance_1e15_S_m2": {"(0001)": 0.408, "(10-10)": 0.48, "(11-20)": 0.483, "(10-11)": 0.463}}, "r²SCAN with spin–orbit coupling": {"rho_lambda_1e-16_ohm_m2": {"along a": 15.2, "along c": 19.2, "mean": 16.4}, "mean_speed_1e5_m_s": 7.1, "ballistic_conductance_1e15_S_m2": {"(0001)": 0.404, "(10-10)": 0.477, "(11-20)": 0.481, "(10-11)": 0.46}}}, "at_0_K": {"Hall_coefficient_1e-10_m3_C": {"r²SCAN": {"equal_mean_free_paths": {"field along a": 0.972, "field along c": 0.977, "mean": 0.974}, "equal_relaxation_times": {"field along a": -1.71, "field along c": -0.76, "mean": -1.4}}}, "largest_change_of_a_component_with_finer_meshes_and_sheets_in_r²SCAN": {"equal_mean_free_paths": {"1e-10_m3_C": 0.002, "percent_of_the_largest_component": 0.2}, "equal_relaxation_times": {"1e-10_m3_C": 0.001, "percent_of_the_largest_component": 0.0}}}, "copper_calculated_likewise": {"Hall_coefficient_at_295_K_1e-10_m3_C": {"with_the_phonons'_scattering": {"r²SCAN": -0.399, "PBEsol": -0.389, "RPBE": -0.477}, "equal_mean_free_paths": {"r²SCAN": -0.357, "PBEsol": -0.358, "LAK": -0.35, "HSE06": -0.375}, "equal_relaxation_times": {"r²SCAN": -0.452, "PBEsol": -0.453, "LAK": -0.444, "HSE06": -0.472}}, "transverse_magnetoresistance_at_100_T_nm_percent": {"r²SCAN": 0.027, "PBEsol": 0.027, "LAK": 0.027, "HSE06": 0.028}}, "structure_in_r²SCAN": {"conventional_cell": {"lengths_A": [5.505, 5.505, 7.6392], "angles_deg": [90.0, 90.0, 120.0]}, "primitive_vectors_A": [[5.505, 0.0, 0.0], [-2.7525, 4.7674, 0.0], [0.0, 0.0, 7.6392]], "fractional_sites": [["Hf", 0.5, 0.0, 0.0], ["Hf", 0.0, 0.5, 0.6667], ["Hf", 0.5, 0.5, 0.3333], ["Sn", 0.1673, 0.3346, 0.0], ["Sn", 0.6654, 0.8327, 0.6667], ["Sn", 0.1673, 0.8327, 0.3333], ["Sn", 0.8327, 0.6654, 0.0], ["Sn", 0.3346, 0.1673, 0.6667], ["Sn", 0.8327, 0.1673, 0.3333]]}, "notes_on_the_results": {"doubts": ["In HSE06 the program warned of a possible lower state, with a gap or unpaired spins, though true metals can get that warning too. None was searched for.", "The mean Hall coefficient's sign depends on the scattering: r²SCAN's for equal paths is the opposite of that for equal times, and so may be wrong.", "In r²SCAN its bands' parts of the mean Hall coefficient for equal paths nearly cancel, so unequal scattering could change even its sign."]}, "run_times": ["r²SCAN relaxation of the crystal, with a search for lower electronic states, in our DFT code (9 atoms): 102 s on 32 vCPUs (AMD EPYC).", "r²SCAN Fermi sheets at 295 K, with their orbits in a magnetic field, in our DFT code (9 atoms): 70 s on 16 vCPUs (AMD EPYC 9R45).", "r²SCAN Fermi sheets at 0 K, with their orbits in a magnetic field, in our DFT code, 2 runs (9 atoms): 12 to 44 s each on 16 vCPUs (AMD EPYC, AMD EPYC 9R45).", "PBEsol Fermi sheets at 295 K, with their orbits in a magnetic field, in our DFT code (9 atoms): 57 s on 16 vCPUs (Intel Xeon).", "LAK Fermi sheets at 295 K, with their orbits in a magnetic field, in our DFT code (9 atoms): 108 s on 16 vCPUs (AMD EPYC 9755).", "HSE06 Fermi sheets at 295 K, with their orbits in a magnetic field, in our DFT code (9 atoms): 96 s on 16 vCPUs (AMD EPYC).", "r²SCAN with spin–orbit coupling Fermi sheets at 295 K, with their orbits in a magnetic field, in our DFT code (9 atoms): 221 s on 16 vCPUs (Intel Xeon)."]}